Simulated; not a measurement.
{"molecule": "IrH3", "what": "How iridium trihydride ionises, takes up an electron and breaks into ions, in the gas", "formula": "H3Ir", "about": "Each species is calculated as one molecule in vacuum, in its lowest form found. Molecules are chosen to fill series, and some have never been made.", "series": ["The ions of MH3, in the gas", "The ions of IrH2X, in the gas", "The ions of IrX3, in the gas", "The ions of IrHₙ, in the gas", "The ions of IrH₃₋ₙFₙ, in the gas", "The ions of IrH₃₋ₙClₙ, in the gas", "Ions by the loss of H from MH3, in the gas", "Ions by the loss of H from IrH2X, in the gas", "Ions by the loss of X from IrH2X, in the gas", "Ions by the loss of X from IrX3, in the gas", "Ions by the loss of H from IrHₙ, in the gas", "Ions by the loss of H from IrH₃₋ₙFₙ, in the gas", "Ions by the loss of H from IrH₃₋ₙClₙ, in the gas"], "method": {"program": "PySCF 2.15.1, with density fitting. Our own code converges most of its orbitals, by direct minimisation, moves the atoms, and does some of its sums in a faster order.", "structures": "Relaxed in ωB97X-D3(BJ) and def2-TZVP (def2-SVP on C and H past 12 atoms), with core potentials beyond Kr, and with diffuse s and p functions for an anion. Differences of its forces gave the harmonic vibrations. Hirshfeld's charges and spins rest on spherical, spin-restricted Hartree–Fock atoms in their ground configurations, with fractional fillings.", "search": "A neutral's shapes, conformers and spins were searched with the learned potential OrbMol-v2, and then with DFT. Each ion was relaxed in its likely spins, first in def2-SVP, from the neutral's structure, from forms that the potential proposed and, with up to 8 atoms, from stretched and bent ones. It's the lowest form that any start reached, even if its bonds changed. Other isomers weren't searched for, and may lie lower.", "energies": "Differences of single points on those structures, with all electrons and scalar relativity (X2C), in x2c-TZVPPall with diffuse s, p and d functions (on H, x2c-TZVPall with a diffuse s). Each electronic state is the lowest found in ωB97X-D3(BJ), and the other methods start from it. Open shells are unrestricted, and so is a singlet where that was found to lower it. The main method is ωB97M-V, whose VV10 term is added after convergence, and B2GP-PLYP is a double hybrid. Each species has the spin that is lowest in ωB97M-V, unless all three other functionals put another lower. PBE0, and r²SCAN more so, tend to spread a hole or an extra electron too widely, which makes such ions too stable. An anion counts only if it holds its electron, in ωB97M-V and at its own structure, since the energy of one that doesn't depends on the basis.", "CCSD(T)": "On BHandHLYP's determinant of the same state, in x2c-QZVPPall with diffuse s to f functions (on H, x2c-TZVPPall with diffuse s and p). The empty orbitals are cut to the natural ones with fillings over about 10⁻⁴, and MP2 adds the rest. The valence is correlated, with the outer core of groups 1 to 12 and the filled d shell of groups 13 and 14. It isn't extrapolated to a complete basis.", "shared_terms": "Every method's value includes the same spin–orbit shift, from two-component X2C with Boettger's screening, in a split-valence basis, with 30% exact and 70% non-collinear Slater exchange, whose spin part is scaled where a transition metal's spin would otherwise change. In tests that scaling itself lowered a state by up to 0.14 eV (2% of an ionisation energy), and which states had it isn't recorded. The shift can also miss much of a degenerate level's lowering, which matters most in small radicals of heavy metals. Adiabatic values and thresholds are for 0 K, with the same unscaled zero-point energies. Vertical ones have none. An affinity is positive where the anion lies below the neutral."}, "checks_against_measurements": ["On 24 measured vertical ionisation energies of transition metals' compounds (d⁰ and d¹⁰ halides and oxides, metallocenes and two carbonyls), ωB97M-V is off by a mean of 0.22 eV (2.3%), which passes the limit of 5% that was set beforehand, as do its trends. It had no case like this one, so this counts as unchecked.", "On 23 measured adiabatic ionisation energies of transition metals' compounds (small oxides, carbonyls, Cp compounds and three monofluorides), ωB97M-V is off by a mean of 0.22 eV (2.9%), which passes the limit of 5% that was set beforehand, as do its trends. It had no case like this one, so this counts as unchecked.", "On 36 measured adiabatic electron affinities of transition metals' compounds (mostly oxides and carbonyls, with only two halides), ωB97M-V is off by a mean of 0.20 eV (9.8%), which passes the limit of 12% that was set beforehand, as do its trends. It had no case like this one, so this counts as unchecked.", "On 14 measured vertical detachment energies (two thirds of them of metal halides' closed-shell anions), ωB97M-V is off by a mean of 0.13 eV (2.7%), but that is too few to judge. It gave no value for 1 more. Its mean signed error is -2.0%, and its largest is 0.22 eV. Its differences between related molecules are 17% off, and 5 of the 5 that are clearly not zero have the right sign. The other methods' mean errors are PBE0-D3(BJ) 11.1% on 14, r²SCAN-D4 15.0% on 14, B2GP-PLYP-D3(BJ) 5.4% on 14, CCSD(T) 1.2% on 14.", "On 16 measured thresholds of dissociative ionisation (of halomethanes, three hydrides and three carbonyls), ωB97M-V is off by a mean of 0.25 eV (2.1%), which passes the limit of 3% that was set beforehand, as do its trends. It had no case like this one, so this counts as unchecked.", "Vertical affinities and the other thresholds have no check of their own."], "check_of_the_search": "120 of these molecules, of up to 25 atoms, were drawn at random and calculated again from other starts, with twice the search. Of 63 main-group ones, 59 kept their ionisation energies and adiabatic affinity within 0.05 eV (about 0.5% of an ionisation energy), and in 1 a value changed by over 0.2 eV or only one search found the ion. Of 57 with a transition metal, 54 kept their ionisation energies and adiabatic affinity within 0.05 eV (about 0.5% of an ionisation energy), and in none a value changed by over 0.2 eV or only one search found the ion.", "check_in_a_second_code": "Psi4 1.11 repeated ωB97M-V's single points for 56 small molecules drawn at random, from its own first guess and with no search for the electronic state. Of 99 adiabatic ionisation energies and affinities, 88 agree within 0.02 eV (about 0.2% of an ionisation energy, or 1% of an affinity), and 9 differ by over 0.1 eV. In 8 of those Psi4's total energies are the higher, as they would be if it stopped in a higher state. The median difference is 0.3 meV. ", "doubts": ["Some of these results are doubtful; see the notes after them."], "ionisation": {"vertical_ionisation_energy": {"eV": {"ωB97M-V": 8.89, "PBE0-D3(BJ)": 8.93, "r²SCAN-D4": 8.95, "B2GP-PLYP-D3(BJ)": 9.0, "CCSD(T)": 9.03}, "agreement": "They agree on its sign, and span 0.14 eV (2% of ωB97M-V's).", "of_which_eV": {"spin–orbit": -0.41}}, "adiabatic_ionisation_energy": {"eV": {"ωB97M-V": 8.84, "PBE0-D3(BJ)": 8.86, "r²SCAN-D4": 8.9, "B2GP-PLYP-D3(BJ)": 8.92, "CCSD(T)": 8.94}, "agreement": "They agree on its sign, and span 0.10 eV (1% of ωB97M-V's).", "of_which_eV": {"zero-point": -0.01, "spin–orbit": -0.11}}, "the_ion's_relaxation_from_the_neutral's_structure_in_ωB97M-V_eV": -0.34, "the_orbital_that_is_emptied_in_ωB97M-V": {"percent_on": {"Ir 5d": 100}, "rms_radius_Å": 1.1, "without_that_electron_it_is_a": "doublet"}}, "attachment": {"vertical_electron_affinity": {"eV": {"ωB97M-V": 0.35, "PBE0-D3(BJ)": 0.44, "r²SCAN-D4": 0.47, "B2GP-PLYP-D3(BJ)": 0.37, "CCSD(T)": 0.42}, "agreement": "They agree on its sign, and span 0.12 eV (34% of ωB97M-V's).", "of_which_eV": {"spin–orbit": 0.2}}, "adiabatic_electron_affinity": {"eV": {"ωB97M-V": 0.96, "PBE0-D3(BJ)": 0.85, "r²SCAN-D4": 0.84, "B2GP-PLYP-D3(BJ)": 0.83, "CCSD(T)": 0.84}, "agreement": "They agree on its sign, and span 0.13 eV (14% of ωB97M-V's).", "of_which_eV": {"zero-point": 0.12, "spin–orbit": 0.23}}, "anion's_vertical_detachment_energy": {"eV": {"ωB97M-V": 2.26, "PBE0-D3(BJ)": 2.19, "r²SCAN-D4": 2.19, "B2GP-PLYP-D3(BJ)": 2.37, "CCSD(T)": 2.4}, "agreement": "They agree on its sign, and span 0.21 eV (9% of ωB97M-V's).", "of_which_eV": {"spin–orbit": -0.07}}, "the_ion's_relaxation_from_the_neutral's_structure_in_ωB97M-V_eV": -0.46, "the_extra_electron's_orbital_in_the_relaxed_anion_in_ωB97M-V": {"percent_on": {"Ir 5d": 53, "Ir 6s": 35, "H 1s": 10}, "rms_radius_Å": 1.6, "without_that_electron_it_is_a": "triplet"}}, "breaking": {"a_threshold_is": "The least energy that an electron has to bring, for two parts at rest in their lowest forms. An ion can appear later than that, since no barrier or rate of breaking is calculated, and attachment happens only at the molecule's resonances, which aren't calculated either. A negative threshold means that the step gives out energy. To break a bond into neutrals or an ion pair, an electron usually has to excite the molecule first, which can take several eV more than the energy given. Only the breaks that are listed were calculated, and another, such as one within a ligand or the loss of H2 or HX, may need less.", "breaks": [{"parts": [{"species": "IrH2", "name": "iridium dihydride", "spins": {"IrH2": "doublet", "IrH2⁺": "triplet", "IrH2⁻": "singlet"}, "in_ωB97M-V_eV": {"adiabatic ionisation energy": 8.74, "adiabatic electron affinity": 0.74}}, {"species": "H", "name": "hydrogen atom", "spins": {"H": "doublet", "H⁺": "singlet", "H⁻": "singlet"}, "in_ωB97M-V_eV": {"adiabatic ionisation energy": 13.45, "adiabatic electron affinity": 0.76}}], "thresholds": [{"bond dissociation energy at 0 K": "IrH3 → IrH2 + H", "eV": {"ωB97M-V": 3.1, "PBE0-D3(BJ)": 3.07, "r²SCAN-D4": 3.2, "B2GP-PLYP-D3(BJ)": 3.13, "CCSD(T)": 3.22}, "agreement": "They agree on its sign, and span 0.15 eV (5% of ωB97M-V's).", "of_which_eV": {"zero-point": -0.26, "spin–orbit": -0.14}}, {"dissociative ionisation": "e⁻ + IrH3 → IrH2⁺ + H + 2 e⁻", "eV": {"ωB97M-V": 11.84, "PBE0-D3(BJ)": 11.84, "r²SCAN-D4": 12.0, "B2GP-PLYP-D3(BJ)": 11.93, "CCSD(T)": 12.0}, "agreement": "They agree on its sign, and span 0.16 eV (1% of ωB97M-V's).", "of_which_eV": {"zero-point": -0.26, "spin–orbit": -0.22}, "dissociation_energy_of_IrH3⁺_into_these_in_ωB97M-V_eV": 3.01}, {"dissociative ionisation": "e⁻ + IrH3 → IrH2 + H⁺ + 2 e⁻", "eV": {"ωB97M-V": 16.56, "PBE0-D3(BJ)": 16.71, "r²SCAN-D4": 16.81, "B2GP-PLYP-D3(BJ)": 16.71, "CCSD(T)": 16.82}, "agreement": "They agree on its sign, and span 0.26 eV (2% of ωB97M-V's).", "of_which_eV": {"zero-point": -0.26, "spin–orbit": -0.14}, "dissociation_energy_of_IrH3⁺_into_these_in_ωB97M-V_eV": 7.72}, {"dissociative attachment": "e⁻ + IrH3 → IrH2⁻ + H", "eV": {"ωB97M-V": 2.37, "PBE0-D3(BJ)": 2.25, "r²SCAN-D4": 2.29, "B2GP-PLYP-D3(BJ)": 2.11, "CCSD(T)": 2.15}, "agreement": "They agree on its sign, and span 0.26 eV (11% of ωB97M-V's).", "of_which_eV": {"zero-point": -0.27, "spin–orbit": -0.02}, "dissociation_energy_of_IrH3⁻_into_these_in_ωB97M-V_eV": 3.33}, {"dissociative attachment": "e⁻ + IrH3 → IrH2 + H⁻", "eV": {"ωB97M-V": 2.34, "PBE0-D3(BJ)": 2.49, "r²SCAN-D4": 2.52, "B2GP-PLYP-D3(BJ)": 2.62, "CCSD(T)": 2.5}, "agreement": "They agree on its sign, and span 0.28 eV (12% of ωB97M-V's).", "of_which_eV": {"zero-point": -0.26, "spin–orbit": -0.14}, "dissociation_energy_of_IrH3⁻_into_these_in_ωB97M-V_eV": 3.3}, {"ion pair": "e⁻ + IrH3 → IrH2⁺ + H⁻ + e⁻", "eV": {"ωB97M-V": 11.08, "PBE0-D3(BJ)": 11.26, "r²SCAN-D4": 11.33, "B2GP-PLYP-D3(BJ)": 11.42, "CCSD(T)": 11.28}, "agreement": "They agree on its sign, and span 0.34 eV (3% of ωB97M-V's).", "of_which_eV": {"zero-point": -0.26, "spin–orbit": -0.22}}]}], "notes": ["In ωB97M-V the lowest dissociative ionisation here is e⁻ + IrH3 → IrH2⁺ + H + 2 e⁻, at 11.84 eV. It's the lowest in the other methods too.", "In ωB97M-V the lowest dissociative attachment here is e⁻ + IrH3 → IrH2 + H⁻, at 2.34 eV. Another is lower in PBE0-D3(BJ), r²SCAN-D4, B2GP-PLYP-D3(BJ) and CCSD(T)."]}, "structures": [{"species": "IrH3", "spin": "singlet", "spins_relaxed": ["singlet", "triplet", "quintet"], "starts_relaxed": {"by the learned potential": 30, "by DFT": 16}, "in_ωB97X-D3(BJ)": {"parts": [{"part": "Ir", "count": 1, "Hirshfeld_charge_e": 0.1}, {"part": "H", "count": 3, "distances_Å": {"Ir–H": 1.534}, "Hirshfeld_charge_e": -0.03}], "angles_degrees": {"H–Ir–H": [90]}, "zero_point_energy_eV": 0.596, "harmonic_wavenumbers_cm⁻¹": "755 756 759 2431 2431 2483", "atoms_Å": "Ir 0.000 0.000 0.000; H 0.532 0.024 -1.439; H 1.159 -0.917 0.411; H -0.851 -1.232 -0.336"}}, {"species": "IrH3⁺", "spin": "doublet", "⟨S²⟩_in_ωB97M-V": 0.75, "starts_relaxed": {"by the learned potential": 26, "by DFT": 7}, "in_ωB97X-D3(BJ)": {"parts": [{"part": "Ir", "count": 1, "Hirshfeld_charge_e": 0.72, "Hirshfeld_spin": 0.99}, {"part": "H", "count": 3, "distances_Å": {"Ir–H": 1.534}, "Hirshfeld_charge_e": 0.09, "Hirshfeld_spin": 0.0}], "angles_degrees": {"H–Ir–H": [65, 100]}, "zero_point_energy_eV": 0.591, "harmonic_wavenumbers_cm⁻¹": "560 652 928 2444 2468 2482", "atoms_Å": "Ir 0.000 0.000 0.000; H 0.899 -0.033 -1.242; H 1.015 -1.144 -0.024; H -0.617 -1.402 -0.072"}}, {"species": "IrH3⁻", "spin": "doublet", "⟨S²⟩_in_ωB97M-V": 0.75, "spins_relaxed": ["doublet", "quartet"], "starts_relaxed": {"by the learned potential": 22, "by DFT": 9}, "in_ωB97X-D3(BJ)": {"parts": [{"part": "Ir", "count": 1, "Hirshfeld_charge_e": -0.48, "Hirshfeld_spin": 1.0}, {"part": "H", "count": 2, "distances_Å": {"Ir–H": 1.589}, "Hirshfeld_charge_e": -0.13, "Hirshfeld_spin": 0.0}, {"part": "H", "count": 1, "distances_Å": {"Ir–H": 1.751}, "Hirshfeld_charge_e": -0.26, "Hirshfeld_spin": 0.01}], "angles_degrees": {"H–Ir–H": [64, 148]}, "zero_point_energy_eV": 0.475, "harmonic_wavenumbers_cm⁻¹": "419 548 751 1598 2134 2207", "atoms_Å": "Ir 0.000 0.000 0.000; H -0.152 0.076 1.580; H 1.000 -0.402 -1.380; H -1.388 0.545 0.549"}}], "notes_on_the_results": {"doubts": ["The spin–orbit shift, which is only rough for a transition metal's ions, is 0.41 eV for the vertical ionisation energy.", "The methods disagree on the spin of IrH2⁻: the triplet is lower in ωB97M-V, by up to 0.03 eV. The relaxed IrH2⁻ is taken as the singlet in every method."]}, "run_times": ["search over shapes, conformers and spins, with the learned potential OrbMol-v2, 2 runs (3 to 4 atoms): 12 to 14 s each on 4 vCPUs (AMD EPYC).", "ωB97X-D3(BJ) relaxations of a neutral species, with its vibrations, and its single points in four functionals and with spin–orbit coupling, and its ions at that structure, its Hartree–Fock orbitals and its dipole in small fields, in PySCF, 3 runs (1 to 4 atoms): 6 to 305 s each on 4 vCPUs (AMD EPYC).", "CCSD(T) in a quadruple-zeta basis, in PySCF, 9 runs (1 to 4 atoms): 4 to 249 s each on 4 vCPUs (AMD EPYC, Intel Xeon).", "search over the ions' shapes, conformers and spins, with the learned potential OrbMol-v2, 2 runs (3 to 4 atoms): 25 to 36 s each on 4 vCPUs (AMD EPYC, Intel Xeon).", "ωB97X-D3(BJ) relaxations of a cation, with its vibrations, and its single points in four functionals and with spin–orbit coupling, in PySCF, 3 runs (1 to 4 atoms): 4 to 216 s each on 4 vCPUs (AMD EPYC).", "ωB97X-D3(BJ) relaxations of an anion, with its vibrations, and its single points in four functionals and with spin–orbit coupling, in PySCF, 3 runs (1 to 4 atoms): 4 to 268 s each on 4 vCPUs (AMD EPYC).", "a repeat of a neutral's Hartree–Fock orbitals, in PySCF (4 atoms): 6 s on 16 vCPUs (AMD EPYC)."]}